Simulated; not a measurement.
{"formula": "Cd4MnTe5", "space_group": "I-4", "property": "magnetic ordering temperature, exchange couplings and magnons", "method": {"name": "r²SCAN+rVV10 fit to collinear orders' energies, with a classical Monte Carlo", "program": "The DFT code and UppASD 6.0.2", "known_error": "On insulators in our tests, it came within a quarter of the measured ordering temperature for 8 of 17, and was mostly too high."}, "notes": ["The couplings are from the energies of collinear orders, with the relaxed crystal held. 10 runs were made, in cells of up to 40 atoms. The k-meshes have 8 to 18 points.", "The Curie–Weiss temperature is much rougher than an ordering temperature, and can have the wrong sign where couplings compete.", "With the same couplings, quantum spins S would have mean-field and Curie–Weiss temperatures (S + 1)/S times as large as these classical ones.", "For Cr, Mn, Fe and Ni, r²SCAN's couplings are about 1.2 to 2.2 times too strong (judging by Alaei et al., arXiv:2504.15764). Classical spins order too low, which partly hides that in the temperature.", "The values leave out spin–orbit coupling.", "The remaining notes are on the crystal's structure and ground state.", "Without a U, the gap in r²SCAN+rVV10 of a compound with moments on an open d shell can be several times too narrow.", "With spin–orbit coupling a gap in r²SCAN+rVV10 is usually too narrow, so it needn't be nearer the real one than the gap without.", "r²SCAN+rVV10 can choose the wrong magnetic order, or give one to a crystal that really has none."], "caution": "Some of these results are doubtful; see the notes after them.", "structure": {"cell": {"a": 10.23, "c": 6.471}, "sites": [["Cd", "8g", 0.1003, 0.2981, 0.5006], ["Mn", "2a", 0, 0, 0], ["Te", "2c", 0, 0.5, 0.25], ["Te", "8g", 0.0969, 0.8051, 0.7582]], "relaxed_in": "r²SCAN+rVV10", "starting_structure": "a calculated one from the Materials Project"}, "values": {"neel_temperature_K": null}, "ground_state": {"method": "r²SCAN+rVV10", "program": "dft", "energy_above_hull_meV_per_atom": 7, "magnetic_order": "antiferromagnetic"}, "notes_on_the_results": {"notes": ["The fit is too poor for any of the figures below to be given as a value. Such a misfit comes from couplings of more than two spins, from orbitals that are filled differently in different orders, or from longer couplings than could be fitted.", "They are fitted to E = −Σ J e·e over pairs of unit vectors, so a positive J favours parallel spins. There are 2 couplings, out to 7.9 Å, which take in those of longer bonds. Of the couplings, 1 is too small to tell from none, and taken as none. The fit misses the energies by 0.44 meV per spin, where those energies span 6.4 meV per spin. The spins are Mn 5.0 μB, by the orders' net moments.", "The chief couplings in meV, each with the first atom's number of such neighbours and how their spins lie: Mn–Mn −0.79 (8 at 7.92 Å, opposed).", "All of one atom's couplings add up to: Mn +6.29 meV. In such a sum each counts as positive where it favours this order. In the model, parallel spins lie 6.3 meV per spin above this order, with the structure held.", "In the model this order is stable against every small turn, so no spiral, canting or other order lies lower.", "In a classical Monte Carlo (UppASD) it orders at 19 K, against 24 K in mean field. The Curie–Weiss temperature is −24 K for these classical spins.", "Magnons, by UppASD's linear spin-wave theory without anisotropy: their band is 2.5 meV wide, and long waves travel at 2.0 km/s in the fastest direction and 1.2 in the slowest.", "The remaining notes are on the crystal's structure and ground state.", "The ground state's band edges weren't searched for again with spin–orbit coupling, so its gap with that may be too wide."]}, "run_times": {"this_property": ["r²SCAN+rVV10 single point, 2 runs (20 atoms, 16 k-points, spin-polarised): 46 to 64 s each on 4 vCPUs (Intel Xeon).", "r²SCAN+rVV10 single point, 8 runs (spin-polarised): from 20 s (20 atoms, 16 k-points) to 42 s (40 atoms, 10 k-points) on 16 vCPUs (Intel Xeon), summing to 4.2 min.", "UppASD, classical Heisenberg Monte Carlo temperature scan with the model's ground state and spin waves (2 spins and 8 couplings per cell, supercells of some thousands of spins): 20 s on 16 vCPUs (AMD EPYC).", "Together these used 81 vCPU-minutes."]}}